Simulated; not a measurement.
{"formula": "CsCaCl3", "space_group": "Pm-3m", "property": "relaxed structure and ground state", "method": {"name": "HSEsol", "program": "dft", "in_general": "The crystal is relaxed with density functional theory in a plane-wave PAW code, using HSEsol, a hybrid of PBEsol with a quarter of exact exchange at short range, with spin. DFT starts from a learned potential's guess (PET-MAD or PET-OMat) where that lies near the starting structure, and from the starting structure too where the guess goes far. A few collinear magnetic orders are tried wherever a moment survives, and the relaxation keeps the starting symmetry unless such an order lowers it. All this is at 0 K, for perfectly ordered crystals, without zero-point energy, spin–orbit coupling, a Hubbard U or long-range dispersion forces. Here r²SCAN relaxes each crystal first and searches its magnetic orders. HSEsol then relaxes it again on a coarser k-mesh, and its energy is corrected to the usual mesh by the change that r²SCAN shows between the two. In HSE06, where we tested it, that leaves an error of about 2 meV per atom in an insulator, and up to 20 in a metal. Where both functionals give a crystal no moments and a gap of over 0.15 eV, and r²SCAN shows that the coarser mesh displaces its structure, that is corrected in the same way.", "caveats": ["HSEsol keeps HSE06's screening length, which HSE06's authors chose partly by its agreement with 13 solids' measured band gaps, and this crystal may have been among them."]}, "values": {"volume_Å3_per_atom": 30.75, "density_g_per_cm3": 3.02, "formation_energy_eV_per_atom": -2.476, "band_gap_eV": 6.69, "least_direct_gap_eV": 6.9, "magnetic_order": "none"}, "structure": {"cell": {"a": 5.357}, "sites": [["Cs", "1a", 0, 0, 0], ["Ca", "1b", 0.5, 0.5, 0.5], ["Cl", "3c", 0, 0.5, 0.5]], "relaxed_in": "HSEsol", "starting_structure": "the ideal cubic perovskite, at the Materials Project's calculated volume", "before_relaxation": {"space_group": "Pm-3m", "cell": {"a": 5.418}, "sites": [["Cs", "1a", 0, 0, 0], ["Ca", "1b", 0.5, 0.5, 0.5], ["Cl", "3c", 0, 0.5, 0.5]]}}, "notes_on_the_results": {"notes": ["Relaxed CsCaCl₃: space group Pm-3m, 5 atoms in the primitive cell, 30.75 Å³ per atom, 3.02 g/cm³", "Neighbours: Cs has 12 Cl at 3.79 Å [CsCl₁₂ cuboctahedron]. Ca has 6 Cl at 2.68 Å [CaCl₆ octahedron]. Cl has 2 Ca at 2.68 Å (180° apart) and 4 Cs at 3.79 Å.", "Formation energy: −2.476 eV per atom, from bcc Cs (space group Im-3m), fcc Ca (space group Fm-3m) and Cl₂ molecules.", "Magnetism: no moments.", "r²SCAN had relaxed the crystal to 31.62 Å³ per atom.", "Band gap (HSEsol): 6.69 eV, indirect, from R to Γ. The least direct gap is 6.90 eV, at Γ. On this structure r²SCAN's gap is 6.14 eV, and its least direct gap is 6.35 eV."]}, "run_times": {"this_calculation": ["The learned potential PET-MAD, first guess at the structure, which DFT may not use (5 atoms): 10 s on 4 vCPUs (AMD EPYC).", "r²SCAN single point, 4 runs (5 atoms): from 4 s (3×3×3 k-mesh) to 10 s (256 k-points) on 4 vCPUs, summing to 28 s.", "r²SCAN relaxation (5 atoms, 54 k-points, 3 steps): 9 s on 4 vCPUs (AMD EPYC).", "HSEsol relaxation (5 atoms, 3×3×3 k-mesh, 4 steps): 42 s on 16 vCPUs (Intel Xeon).", "r²SCAN single point with band energies, 2 runs (5 atoms, 54 k-points): 4 s (bands at 10 k-points) and 5 s (bands at 36 k-points) on 4 vCPUs (AMD EPYC).", "HSEsol single point (5 atoms, 32 k-points): 4 s on 16 vCPUs (AMD EPYC).", "Together these used 16 vCPU-minutes."]}}